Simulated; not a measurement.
{"formula": "BaIrO3", "space_group": "C2/m", "property": "pair of antisites", "of": {"defect": "Ba and Ir on each other's sites", "charge": 0}, "method": {"name": "r²SCAN supercell, relaxed in a fixed cell", "program": "dft", "known_error": "It wasn't checked against measurement; in seven tests a larger cell changed it by up to 0.34 eV, and may change it by more where the two atoms aren't neighbours or leave their sites."}, "notes": ["Those differ slightly, which adds to the error of any difference between the runs, and can by itself fail a check.", "An element's sites are numbered in the order in which the structure lists them.", "The values leave out spin–orbit coupling.", "The remaining notes are on the crystal's structure and ground state.", "A real form can lie above another if it is made at high pressure or temperature. DFT can also misrank two forms, as r²SCAN puts rutile above anatase, and hcp Co above bcc.", "Without a U, r²SCAN can turn an insulating oxide or halide with moments into a metal.", "r²SCAN can give a metal moments that are too large, or that the real one lacks, and can choose the wrong order."], "caution": "The crystal's structure or ground state is in some doubt; see the notes after the results.", "values": {"energy_to_exchange_two_nearby_atoms_eV": null}, "structure": {"cell": {"a": 10.096, "b": 5.751, "c": 14.898, "beta": 103.36}, "sites": [["Ba", "4i", 0.1342, 0, 0.4265], ["Ba", "4i", 0.2709, 0, 0.7482], ["Ba", "4i", 0.3523, 0, 0.0763], ["Ir", "2a", 0, 0, 0], ["Ir", "2d", 0, 0.5, 0.5], ["Ir", "4i", 0.036, 0, 0.1742], ["Ir", "4i", 0.422, 0, 0.3257], ["O", "4i", 0.1428, 0, 0.9242], ["O", "4i", 0.2139, 0, 0.2705], ["O", "4i", 0.3856, 0, 0.5962], ["O", "8j", 0.0476, 0.2512, 0.762], ["O", "8j", 0.1024, 0.2313, 0.0938], ["O", "8j", 0.1141, 0.2602, 0.5837]], "relaxed_in": "r²SCAN", "starting_structure": "a measured one from the Crystallography Open Database"}, "ground_state": {"method": "r²SCAN", "program": "dft", "energy_above_hull_meV_per_atom": 11, "magnetic_order": "antiferromagnetic", "kind_of_order_is_decided_in_this_method": false}, "notes_on_the_results": {"notes": ["Its energy isn't settled. The relaxation of one of its forms didn't finish, and that may lie lower than the rest. In a supercell of 90 atoms that repeats every 10.0 Å, the calculation gave 5.85 eV for the exchange of Ba2–Ir3 (3.55 Å). The cell's net moment changed by 9.44 μB. A lone swap's energy in this crystal may be very different, so nothing here counts as a value. A learned potential (PET-OMat) finds the crystal itself ready to distort, which may be its own error, so DFT started from the undistorted crystal. Other minima weren't looked for, and one may be lower.", "The remaining notes are on the crystal's structure and ground state.", "The crystal lies 11 meV per atom above another structure of this formula, one from our own calculations in space group Pnma.", "The magnetic order is undecided, since the lowest states are too close to rank with confidence."]}, "run_times": {"this_property": ["The learned potential PET-OMat, relaxations of a supercell with an antisite pair (90 atoms, 20 defect positions): 2.2 min on 16 vCPUs (AMD EPYC).", "r²SCAN relaxation in a fixed cell, with its SCF unconverged, 6 runs (90 atoms, 12 k-points, spin-polarised): from 16 min to 34 min (4 steps) on 16 vCPUs (AMD EPYC), summing to 2.1 h.", "r²SCAN relaxation in a fixed cell, 3 runs (90 atoms, 12 k-points, spin-polarised): from 3.0 h (18 steps) to 4.5 h (27 steps) on 32 vCPUs (AMD EPYC), summing to 11 h.", "r²SCAN relaxation in a fixed cell (90 atoms, 12 k-points, spin-polarised, 18 steps): 59 min on 16 vCPUs (AMD EPYC).", "r²SCAN single point (90 atoms, 12 k-points, spin-polarised): 7.3 min on 16 vCPUs (AMD EPYC).", "r²SCAN relaxation in a fixed cell, 15 runs (90 atoms, 12 k-points, spin-polarised): from 3.1 min (7 steps) to 18 min (34 steps) on 16 vCPUs (AMD EPYC), summing to 2.6 h.", "r²SCAN single point, 24 runs (90 atoms, 12 k-points, spin-polarised): 91 s to 2.5 min each on 16 vCPUs (AMD EPYC), summing to 46 min.", "r²SCAN single point (30 atoms, 36 k-points, spin-polarised): 55 s on 4 vCPUs (Intel Xeon 6975P-C).", "r²SCAN single point (30 atoms, 405 k-points, spin-polarised): 9 s on one H100 GPU.", "r²SCAN single point (90 atoms, 135 k-points, spin-polarised): 8.9 min on 32 vCPUs (AMD EPYC).", "r²SCAN relaxation in a fixed cell, unfinished, 3 runs (90 atoms, 12 k-points, spin-polarised): 5.0 h each on 32 vCPUs (AMD EPYC), summing to 15 h.", "Together these used 956 vCPU-hours and 9 s of an H100.", "Its runs, timed or not, include those on the perfect crystal."]}}